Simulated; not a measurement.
{"formula": "Ir2Si", "space_group": "Fm-3m", "property": "Bader charges", "method": {"name": "r²SCAN, with Bader's analysis of the density", "program": "our DFT code", "known_error": "In our tests on over 100 crystals, our DFT code's and VASP's mean charges of an element differed by 0.01 e in the median, and by about 0.3 e at most, in perchlorates, where our DFT code's match a calculation with all the electrons."}, "notes": ["A Bader charge is not an oxidation state: in a salt it's usually smaller, and in an alloy it also counts how the atoms share the space.", "Our own script averages the atoms' charges, and gives any maximum of the density on a bond between two like atoms of a non-metal or metalloid to those atoms.", "Electrons between the atoms, as in an electride, count as an atom's unless the density has a maximum there.", "The values leave out spin–orbit coupling."], "structure": {"cell": {"a": 5.61}, "sites": [["Ir", "8c", 0.25, 0.25, 0.25], ["Si", "4a", 0, 0, 0]], "relaxed_in": "r²SCAN", "starting_structure": "a calculated one from the Alexandria database"}, "values": {"mean_charges_e": {"Ir": -0.92, "Si": 1.85}, "mean_basin_volumes_Å3": {"Ir": 18.9, "Si": 6.4}}, "ground_state": {"method": "r²SCAN", "program": "our DFT code", "energy_above_hull_meV_per_atom": 31, "magnetic_order": "none"}, "run_times": {"this_property": ["Our DFT code, r²SCAN single point with Bader charges (3 atoms, 17×17×17 k-mesh): 14 s on 4 vCPUs (AMD EPYC)."]}}